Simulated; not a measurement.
{"formula": "SrCaCdBi2", "space_group": "Cmc2_1", "property": "orbital make-up of the electronic states", "method": {"name": "r²SCAN+rVV10, with Löwdin's projections of the states", "program": "our DFT code", "known_error": "In our tests on 61 crystals, our DFT code and VASP agreed within 0.05 eV on a centre and 1 point on a share nine times in ten, but another choice of orbitals often changes a share by 10 to 60% of itself, and typically moves a centre by 0.1 eV, or by 0.3 for an early metal's d and 0.7 for a metal's p."}, "notes": ["Our DFT code projects the states on free atoms' orbitals, made orthogonal by Löwdin's method, and our own script averages over energy, so counts and shares are approximate.", "A shell's centre is the mean energy of the middle 80% of its filled states, over all its element's atoms, and its marks are the means around their 10% and 90% points. Its count includes its share of the bonds, so a formally empty shell has one too.", "In our tests against measurement (in arXiv:1505.05245 and arXiv:2007.11150), r²SCAN put the d states of Zn and Cd 1.6 to 3.2 eV too high.", "Energies are from the valence-band top, and states are counted down to −17 eV. A shell may have gaps between its marks, so its centre is a mean and needn't be a level. Weight in a distant band can pull a mark far out, and the centre too.", "The shares of the highest filled and the lowest empty state are means over any states that are degenerate with them. Those within 0.3 eV can differ, since a flatter band nearby can outweigh that state.", "The empty d shells of Sr and Ca are projected on for the shares, and not for the counts.", "The d shells of Sr and Ca are wide enough to take in part of the neighbours' states, so their weight in the filled states can be too high.", "These states are calculated without spin–orbit coupling, which would split Bi 6p, and could mix or swap the make-up of the band edges.", "The remaining notes are on the crystal's structure and ground state.", "Without spin–orbit coupling, the gap in r²SCAN+rVV10 of a compound of Pb, Bi or Po can be far wider than the real one, as it is in PbTe and Bi₂Te₃.", "With spin–orbit coupling a gap in r²SCAN+rVV10 is usually too narrow, so it needn't be nearer the real one than the gap without."], "caution": "Some of these results are doubtful; see the notes after them.", "structure": {"cell": {"a": 4.774, "b": 17.41, "c": 8.046}, "sites": [["Sr", "4a", 0, 0.0296, 0], ["Ca", "4a", 0, 0.2034, 0.353], ["Cd", "4a", 0, 0.4067, 0.1635], ["Bi", "4a", 0, 0.1819, 0.751], ["Bi", "4a", 0, 0.4262, 0.7863]], "relaxed_in": "r²SCAN+rVV10", "starting_structure": "a calculated one from the Open Quantum Materials Database"}, "values": {"filled_shells": {"Cd 4d": {"electrons_per_atom": 10.0, "centre_eV": -9.12, "lower_mark_eV": -9.4, "upper_mark_eV": -8.9}, "Bi 6s": {"electrons_per_atom": 1.8, "centre_eV": -10.7, "lower_mark_eV": -11.0, "upper_mark_eV": -8.2}, "Bi 6p": {"electrons_per_atom": 4.7, "centre_eV": -1.9, "lower_mark_eV": -3.8, "upper_mark_eV": -0.9}}, "shares_within_0.3_eV_of_the_valence_band_top_percent": {"Bi 6p": 78, "Ca 3d": 8, "Sr 4d": 8, "Cd 4d": 1, "Bi 6s": 1, "the rest": 4}, "shares_within_0.3_eV_of_the_conduction_band_bottom_percent": {"Bi 6p": 25, "Bi 6s": 17, "Sr 4d": 11, "Ca 3d": 6, "the rest": 41}, "shares_of_the_highest_filled_state_percent": {"Bi 6p": 81, "Sr 4d": 9, "Ca 3d": 6, "Cd 4d": 1, "the rest": 3}, "shares_of_the_lowest_empty_state_percent": {"Bi 6s": 23, "Bi 6p": 17, "Sr 4d": 8, "Ca 3d": 3, "the rest": 49}}, "ground_state": {"method": "r²SCAN+rVV10", "program": "our DFT code", "energy_above_hull_meV_per_atom": 24, "magnetic_order": "none"}, "notes_on_the_results": {"notes": ["At the conduction-band bottom the band is so light that few k-points lie near it, so the shares within 0.3 eV of it may be off by 10 points.", "The rest of the states lies in shells that aren't named, such as most elements' outer s, or in no orbital, as between the atoms. At the conduction-band bottom it is so large that the named shells are a poor description. Most metals' empty p shells aren't projected on, so their neighbours' counts and shares take in part of that weight."]}, "run_times": {"this_property": ["Our DFT code, r²SCAN+rVV10 single point with density of states, 2 runs (10 atoms, 196 k-points, 1,008-point k-mesh for the density of states): 56 s to 2.1 min each on 16 vCPUs.", "Of these, the runs added for the analysis of the shells (methods run: r²SCAN+rVV10) used 15 vCPU-minutes.", "Of these, the runs added for the analysis of the band edges (methods run: r²SCAN+rVV10) used 33 vCPU-minutes.", "A calculation may also rest on runs that weren't added for it."]}}